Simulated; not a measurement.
{"formula": "Mg4NiRh", "space_group": "I422", "property": "relaxed structure and formation energy", "method": {"name": "r²SCAN", "program": "dft", "known_error": "On alloys and other crystals with few anions or none in our tests, it missed measured formation enthalpies by 0.05 eV per atom and volumes by 1.5% on average. Its competing phases and elements may have used any of our builds. Put on one zero, their energies agreed within 0.13 meV per atom in nine of ten, but about one magnetic run in fifty ended in another state."}, "notes": ["A learned potential took the relaxation's first steps, and DFT finished it. No distortion of lower symmetry was looked for, except any that an order of spins or orbitals brings, so the crystal may be unstable against one.", "The hull is built from a list of measured and predicted phases of these elements, in the same method. Most of those were relaxed by a learned potential and then loosely by DFT, which in a few left the potential's cell as it was.", "In our tests the cohesive energies of 22 transition metals missed by 0.4 eV per atom on average, and a compound carries its elements' errors in proportion.", "The states at the Fermi level are averaged over about 0.1 eV.", "The formation energy is relative to hcp Mg, ferromagnetic fcc Ni and fcc Rh.", "Our list of phases has no other structure of this formula, so none was compared."], "structure": {"cell": {"a": 6.177, "c": 5.534}, "sites": [["Mg", "8j", 0.3182, 0.8182, 0.25], ["Ni", "2a", 0, 0, 0], ["Rh", "2b", 0, 0, 0.5]], "relaxed_in": "r²SCAN", "before_relaxation": {"source": "a calculated one, made by putting other elements into a structure from the Materials Project or the Crystallography Open Database and relaxing it with the learned potential PET-OMat", "space_group": "I422", "cell": {"a": 6.209, "c": 5.597}, "sites": [["Mg", "8j", 0.317, 0.817, 0.25], ["Ni", "2a", 0, 0, 0], ["Rh", "2b", 0, 0, 0.5]]}}, "values": {"formation_energy_eV_per_atom": -0.262, "energy_above_hull_meV_per_atom": 16, "cohesive_energy_eV_per_atom": 3.08, "band_gap_eV": 0.0, "states_at_fermi_level_per_eV_per_atom": 0.38, "unenhanced_sommerfeld_coefficient_mJ_per_K2_per_mol_of_atoms": 0.89, "density_g_per_cm3": 4.07, "volume_Å3_per_atom": 17.6, "magnetic_order": "none", "dimensions_of_bonding": 3, "is_polar": false, "nearest_neighbours_Å": {"Mg–Ni": 2.65, "Mg–Rh": 2.65}, "neighbours": {"Mg": "2 Ni at 2.65 Å, 2 Rh at 2.65 Å and 7 Mg (2 at 3.01, 1 at 3.18 and 4 at 3.20 Å)", "Ni": "8 Mg at 2.65 Å and 2 Rh at 2.77 Å", "Rh": "8 Mg at 2.65 Å and 2 Ni at 2.77 Å"}, "lowest_mixture_of_other_formulas": [{"formula": "Mg44Rh7", "space_group": "F-43m", "share_of_atoms": 0.425, "formation_energy_eV_per_atom": -0.228, "structure_is_from": "the Materials Project"}, {"formula": "Mg2Rh", "space_group": "I4/mmm", "share_of_atoms": 0.325, "formation_energy_eV_per_atom": -0.429, "structure_is_from": "the Materials Project"}, {"formula": "MgNi2", "space_group": "P6_3/mmc", "share_of_atoms": 0.25, "formation_energy_eV_per_atom": -0.167, "structure_is_from": "the Materials Project"}], "energy_above_that_mixture_meV_per_atom": 16}, "notes_on_the_results": {"notes": ["No lower state came from starting with parallel or opposed spins."]}, "run_times": {"relaxation_and_ground_state": ["The learned potential PET-OMat, first guess at the structure, which DFT may not use (6 atoms): 11 s on 4 vCPUs (AMD EPYC).", "r²SCAN single point, 10 runs: from 6 s (6 atoms, 7×7×7 k-mesh, light settings) to 30 s (12 atoms, 144 k-points, spin-polarised, light settings) on 4 vCPUs (AMD EPYC), summing to 2.3 min.", "r²SCAN single point (12 atoms, 180 k-points, spin-polarised, light settings): 15 s on 16 vCPUs (AMD EPYC).", "r²SCAN relaxation (6 atoms, 7×7×7 k-mesh, 5 steps): 16 s on 4 vCPUs (AMD EPYC).", "r²SCAN relaxation (6 atoms, 768 k-points, 4 steps): 8 s on 16 vCPUs (AMD EPYC).", "r²SCAN single point with band energies (6 atoms, 8×8×8 k-mesh, bands at 197 k-points): 22 s on 4 vCPUs (AMD EPYC).", "Together these used 18 vCPU-minutes."]}}